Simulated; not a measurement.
{"step": "Pt(Cp)* + H* → Pt* + CpH*", "abbreviations": {"CpH": "cyclopentadiene, C5H6", "Cp": "cyclopentadienyl, C5H5"}, "face": "PtSi(011)", "about": "Part of a network of reactions for the thermal atomic layer deposition of PtSi on itself. The slab was cut from the crystal at rev-vdW-DF2's lattice (a = 5.657, b = 3.626, c = 5.967 Å), and is 8.2 Å thick, with its lowest 50% of atoms held and Si outermost. In rev-vdW-DF2 it had the lowest surface energy of 37 endings of 9 low-index faces that aren't polar, each in its smallest cell, at chemical potentials midway between those of the film's equilibria with its two neighbouring solids. In rev-vdW-DF2's tests of this slab with Cl, CO and an adatom, a finer k-mesh than the energies' moved an energy of adsorption by up to 0.02 eV (1.4%), and more held layers by 0.11 eV (9.7%), where the percentages are of those energies' mean size.", "method": "Plane-wave PAW DFT in our DFT code. rev-vdW-DF2 made the structures and vibrations, from starts that learned potentials proposed, and r²SCAN+rVV10, optB88-vdW and RPBE are single points on those structures. optB88-vdW is close kin to rev-vdW-DF2, so their agreement shows little, and RPBE has no dispersion, so it binds large fragments too weakly. A star marks what is adsorbed. Each fragment is alone in its cell on a clean face, where a film that grows is crowded and rough. Energies are electronic, with no zero-point energy unless they say so. The slab is Pt48Si48, with its lowest 48 atoms held, in a cell of 1.58 nm² by 25 Å, with a dipole correction. Its k-mesh is 2×2 shifted for structures and 2×2 shifted for energies, which are extrapolated from a Gaussian smearing of 0.2 eV. Each energy had a search for lower electronic states. rev-vdW-DF2's also tested for a magnet, and the other methods have spin only where it found one. Wavenumbers are with the slab held still, so by the reduced mass the stretch of a bond to one of its atoms is too low, by up to about half where that atom is much the lighter. Reactants and products are each at their lowest found, and apart, from runs that aren't among those timed here. Atoms count as bonded within 1.22 times the sum of their covalent radii plus 0.1 Å, and hollows of different stacking aren't told apart.", "search": "The learned potential PET-MAD began 32 scans, and refined the lowest, which it also tried at 24 other places. Another learned potential climbed from 32 copies of the lowest tops. DFT tried 2 of the lowest paths, and a lower one may exist. Moves between sites and conformers are taken to be faster than the step. One calculator jumped between all these structures, which is the likely cause of any warning on its trajectory's energy.", "known_errors": ["Against 15 barriers of small molecules on Ru, Rh, Ir and NiAl, derived from measurements (three are those of functionals that match molecular beams, one of them RPBE), the mean absolute error was 0.41 eV (46% of the mean size) in rev-vdW-DF2, 0.50 (55%) in r²SCAN+rVV10, 0.35 (39%) in optB88-vdW and 0.16 (18%) in RPBE. On average rev-vdW-DF2 put the 7 from the gas 0.56 eV (77%) too low, the 5 splittings on the surface 0.29 eV (31%) too low and the 3 recombinations 0.28 eV (22%) too high. In rev-vdW-DF2, 29 differences between them of over 0.2 eV (0.87 on average) were 58% off, and 86% had the right sign. So rev-vdW-DF2 missed our pass mark (0.2 eV and 25%, with differences under 50% off and 85% right in sign). RPBE met it. Trends between faces are barely tested. No measured case had a halogen, a precursor or a large ligand, or was on Mo or a silicide.", "In all 26 whole reactions that were checked against tabulated enthalpies (of metal halides, carbonyls and RuO₄), all four methods put the way from the gaseous precursor to the film too far uphill, by a mean 1.6 to 1.9 eV a molecule (47% to 57% of the mean size). Their spread doesn't show this error, and how it's shared among the steps is unknown.", "A random 162 steps were searched again on PET-MAD alone, about three times as hard and from another seed. In rev-vdW-DF2 its top was over 0.1 eV lower (about 14% of a typical barrier) in 24, and that much higher in 11. Only 10 of the lower ones were converged saddles that lead to the products, and those were at most 0.5 eV lower.", "As a test of the program alone, VASP made r²SCAN+rVV10 single points on the same structures for 1099 steps of smaller fragments without spin. Its barriers differed from our DFT code's by a mean 0.004 eV (0.6% of their mean size), and by at most 0.03."], "outcome": "On the lowest proposed path DFT couldn't converge this step's saddle, so the barrier is only an estimate, which may be too high or too low. The top is no stationary point: DFT relaxed it with its reacting coordinates held where PET-MAD's path was highest, and with springs on any other bond within the adsorbate that was about to part. ", "reaction_energy_eV": {"rev-vdW-DF2": 0.1, "r²SCAN+rVV10": 0.18, "optB88-vdW": 0.02, "RPBE": 0.09, "range": "0.16 eV, of values near zero (0.16 eV without RPBE)", "signs": "too near zero to tell"}, "in_rev-vdW-DF2": {"apart": {"Pt(Cp)*": "Pt to 4 Pt and 2 Si; C to 1 Si (×2)", "H*": "H to 1 Si", "Pt*": "Pt to 4 Pt and 2 Si", "CpH*": "C to 1 Si (×2)"}, "at_the_top": {"bonds_to_the_slab_Å": {"Pt1–Si(s)": [2.32, 2.46], "Pt1–Pt(s)": [2.79, 2.79, 2.83, 3.0], "C10–Si(s)": [1.96]}, "own_bonds_Å": {"C2–C4": 1.37, "C4–C6": 1.43, "C6–C8": 1.4, "C2–C10": 1.49, "C8–C10": 1.5, "Pt1–H12": 1.69}, "bader_charge_e": -1.03, "bader_charges_e": {"Pt1": -0.67, "C2": -0.04, "C4": -0.01, "C6": -0.01, "C8": -0.06, "C10": -0.57}, "work_function_eV": {"clean": 5.07, "with_it": 4.46}, "d_band_centre_of_the_bonded_atoms_when_clean_eV": -3.4, "largest_move_of_a_slab_atom_Å": 0.31, "wavenumbers_cm-1": "495i 49 60 80 103 111 121 182 232 317 526 582 665 719 733 802 804 847 911 922 943 980 1045 1058 1094 1178 1261 1329 1379 1475 1503 2942 3093 3114 3123 3139", "structure_Å": "Pt1 0.00 0.00 0.53; C2 -3.81 0.87 2.49; H3 -4.85 0.68 2.22; C4 -3.05 0.14 3.36; H5 -3.37 -0.75 3.89; C6 -1.76 0.75 3.48; H7 -0.96 0.39 4.12; C8 -1.67 1.83 2.60; H9 -0.97 2.66 2.69; C10 -3.01 1.99 1.93; H11 -3.44 2.99 2.13; H12 -0.63 1.18 1.56; Si(s) 0.08 0.02 -1.93; Pt(s) 2.09 1.28 -1.21; Pt(s) -2.31 -0.20 -1.10; Pt(s) -0.16 -2.33 -1.00; Pt(s) -0.73 2.24 -0.96; Si(s) 1.98 -1.17 0.23; Si(s) -3.00 1.94 -0.03"}}, "run_times": ["a search for a fragment's poses with the learned potential PET-MAD (107 atoms): 737 s on 16 vCPUs (AMD EPYC).", "a search for a step's saddles with the learned potential PET-MAD (108 atoms): 2,725 s on 16 vCPUs (AMD EPYC).", "rev-vdW-DF2 search for a saddle and its ends in our DFT code, with the learned potential PET-MAD choosing the steps (108 atoms): 2,617 s on 16 vCPUs (AMD EPYC).", "rev-vdW-DF2 relaxation of a slab in our DFT code (96 atoms): 43 s on 16 vCPUs (AMD EPYC).", "rev-vdW-DF2 single point on a slab in our DFT code, with a search for lower electronic states, 3 runs (96 to 108 atoms): 25 to 920 s each on 16 vCPUs (AMD EPYC, Intel Xeon).", "r²SCAN+rVV10 single point on a slab in our DFT code, with a search for lower electronic states, 2 runs (96 to 108 atoms): 137 to 239 s each on 16 vCPUs (AMD EPYC, Intel Xeon).", "optB88-vdW single point on a slab in our DFT code, with a search for lower electronic states, 2 runs (96 to 108 atoms): 42 to 150 s each on 16 vCPUs (AMD EPYC, Intel Xeon).", "RPBE single point on a slab in our DFT code, with a search for lower electronic states, 2 runs (96 to 108 atoms): 25 to 78 s each on 16 vCPUs (AMD EPYC, Intel Xeon).", "searches for saddles and their ends with a learned potential, and not DFT (108 atoms): 29 s on one shared H100.", "rev-vdW-DF2 force constants of an adsorbate by finite differences in our DFT code, 2 runs (108 atoms): 717 to 1,204 s each on 16 vCPUs (AMD EPYC, Intel Xeon)."]}